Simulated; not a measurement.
{"stack_from_the_bottom_up": "Ti(0001) | Cu(111)", "subject": "The electrical resistance and the adhesion of a clean, sharp join of two conductors, as at the floor of a via in a chip's wiring.", "series": ["Sharp joins with Ti(0001) (what changes is the other conductor, and with it the match of the lattices)", "Sharp joins with Cu(111) (what changes is the other conductor, and with it the match of the lattices)"], "method": {"structure": "Plane-wave PAW r²SCAN in our DFT code, at 0 K, with a smooth cutoff centred on 450 eV and no spin–orbit coupling. The slab has 35 atoms and 22 Å², with vacuum beyond it and a dipole correction. Its crystals share one plane lattice, at which each bulk was relaxed along the normal. Each lead's outer planes keep that bulk's spacing, and the upper ones move as one block. The rest was relaxed with 36 k-points in the plane and 0.2 eV of Gaussian smearing, with spin. The candidate forms were ranked without spin, and only the lowest few were tried with it.", "search": "The learned potentials PET-MAD-XS and PET-MAD proposed forms, in 360 relaxations and short anneals. Those varied each crystal's translation and twin, and the number of each lead's atoms at its face (by whole formula units), which come from or go to its bulk. 2 of 2 independent searches ended within 0.01 J/m² of PET-MAD's lowest. r²SCAN relaxed 6 forms, and the lowest that kept both leads' crystals whole is given. The faces, their terminations and orientation, and the repeat were chosen, and not searched. The interfaces were kept sharp, so mixing and reaction weren't tried.", "resistance": "Landauer transmission at zero bias between two semi-infinite perfect crystals, from plane-wave PAW DFT in our DFT code, in r²SCAN, PBEsol and LAK (the meta-GGA of Lebeda, Aschebrock and Kümmel), all on one structure. The junction's potential comes from a slab of 70 atoms, with about 15 Å or more of each crystal, k-points that span 38 Å or more, a Gaussian smearing of 0.1 eV and no search for lower electronic states. Each crystal's potential comes from a bulk run of its own. The plane waves fade out smoothly around 450 eV in r²SCAN, 360 eV in PBEsol and 570 eV in LAK. The conductance per area, G, is averaged over the electrons' energies at 300 K, with the atoms at rest, and is summed over 244 inequivalent k-points in r²SCAN, on a fixed mesh of 22×22. With G₁ and G₂ the perfect crystals' ballistic conductances, the specific resistance is 1/G − (1/G₁ + 1/G₂)/2, a formula that takes the arriving electrons' directions to be randomised. 1 fΩ m² is 10⁻¹⁵ Ω m².", "adhesion": "The work of adhesion parts two materials. A bare lead is left with a perfect, pure face, for which any atoms come from or go to its bulk. Each half keeps the stack's plane lattice, and was shaken and relaxed by r²SCAN, with no search for reconstructions. The energies are single points with 80 k-points and 0.15 eV of smearing, extrapolated to none, each with a search for lower electronic states, which tries other magnetic orders in r²SCAN only. PBEsol and RPBE use r²SCAN's structures, scaled evenly to their own mean volume of the two leads."}, "checks_and_errors": {"resistance": "This method missed its lab check. On sharp joins of 27 pairs of elemental metals, the main method differed from the resistances measured in cold, mostly sputtered multilayers by a factor of 1.8 on average, with 16 too high, and several off by over threefold. A magnet counted by a quarter of the sum of its two spins' resistances. Without the 4 pairs that mix most in those samples the mean factor was 1.6. Where two pairs' measurements differ by over 75%, it ordered them rightly 83% of the time. Through a layer of h-BN it was many orders of magnitude under the one measurement, whose transferred sheet may not have been in clean contact. We found no usable measurement for a conducting liner, a residue or a compound's join. As a second code, SIESTA with TBtrans repeated 88 of our smaller junctions in PBEsol, on the same structures and by the same formula. Of those, 53 had a liner or residue, and 81 were drawn at random. It gave no result on 2 more. It hadn't finished 2 more. Our DFT code's whole resistance differed from SIESTA's by a median 1.9%, and by at most 17%.", "adhesion": "Works of adhesion missed our lab check, on 12 similar pairs, nearly all with Cu. Clean cells at 0 K differed from the measurements, most of which were made hot, by 99% of their size on average (10 too high).", "our_tests_of_these_stacks": "In 12 stacks, longer leads with refined k-points moved the resistance by under 4%, but by 9% through graphene. In eight, denser k-points moved the work by under 1%. Relaxing 4 Å more of each lead moved the work by up to 3%, and the resistance by up to 4% in six joins and by 5, 9 and 21% through three crystalline films. In 12 joins drawn at random, a search of twice the effort from another seed found a form over 0.01 J/m² lower once, by 0.02 J/m². Another orientation can change both values far more.", "limits": "A real join is often rough, mixed or contaminated. A small repeat has no widely spaced misfit dislocations, and fixes the crystals' orientation and strain."}, "layers_in_r²SCAN": {"lower Ti": {"crystal": "hcp", "surface_cells": 3, "principal_strains_in_the_plane_percent": [-0.3, -0.3], "strain_along_the_normal_percent": 0.2}, "upper Cu": {"crystal": "fcc", "surface_cells": 4, "principal_strains_in_the_plane_percent": [0.3, 0.3], "strain_along_the_normal_percent": -0.2, "least_angle_between_its_closest_rows_and_those_of_the_crystal_below_deg": 30}, "atoms_added_to_the_lower_and_the_upper_lead's_perfect_face": [0, 0]}, "resistance": {"by_method": {"r²SCAN": {"specific_resistance_fOhm_m2": 4.8, "conductance_per_fOhm_m2": 0.1674, "perfect_crystal's_ballistic_conductance_per_fOhm_m2": {"lower Ti": 0.693, "upper Cu": 1.12}, "percent_of_channels_reflected": {"lower Ti": 75.8, "upper Cu": 85.0}, "percent_that_must_reflect_for_want_of_a_channel_at_the_same_wavevector_of_this_cell": {"lower Ti": 32.0, "upper Cu": 58.0}, "change_in_the_resistance_on_every_other_k_point_percent": 1.7}, "PBEsol": {"specific_resistance_fOhm_m2": 4.22, "conductance_per_fOhm_m2": 0.1869, "perfect_crystal's_ballistic_conductance_per_fOhm_m2": {"lower Ti": 0.729, "upper Cu": 1.11}, "percent_of_channels_reflected": {"lower Ti": 74.4, "upper Cu": 83.2}, "percent_that_must_reflect_for_want_of_a_channel_at_the_same_wavevector_of_this_cell": {"lower Ti": 35.0, "upper Cu": 58.0}, "program's_estimate_of_the_k_sum's_error_in_the_conductance_percent": 0.9}, "LAK": {"specific_resistance_fOhm_m2": 5.12, "conductance_per_fOhm_m2": 0.1581, "perfect_crystal's_ballistic_conductance_per_fOhm_m2": {"lower Ti": 0.659, "upper Cu": 1.12}, "percent_of_channels_reflected": {"lower Ti": 76.0, "upper Cu": 85.8}, "percent_that_must_reflect_for_want_of_a_channel_at_the_same_wavevector_of_this_cell": {"lower Ti": 30.0, "upper Cu": 58.0}, "change_in_the_resistance_on_every_other_k_point_percent": -0.9}}, "range_across_methods_as_percent_of_their_mean": 19.1, "what_it_adds_to_a_via_of_10_by_10_nm_in_r²SCAN_ohm": 48.0, "specific_resistance_if_the_join_scattered_every_electron_at_random_from_r²SCAN's_leads_fOhm_m2": 1.17}, "adhesion": {"lower Ti | upper Cu": {"work_of_adhesion_J_m2": {"r²SCAN": 3.36, "PBEsol": 3.66, "RPBE": 2.77}, "work_functions_of_the_parted_faces_in_r²SCAN_eV": {"lower half": 4.03, "upper half": 4.84}}}, "other_low_forms": [{"r²SCAN_energy_over_the_given_form_J_m2": 0.009, "r²SCAN_specific_resistance_fOhm_m2": 4.67, "doubts": ["Some of these results are doubtful; see the notes after them."], "notes_on_the_results": {"doubts": ["In r²SCAN: a crystal's potential in the slab strays from its bulk's by over 0.15 eV somewhere, so the slab may be too short."]}}], "bonds_and_charges_in_r²SCAN": {"lower Ti | upper Cu": {"spacing_of_the_two_first_layers_A": 2.27, "their_ranges_of_heights_A": [0.01, 0.08], "pairs_of_the_two_materials": {"Ti-Cu": {"shortest_A": 2.5, "within_3.32_A": {"per_nm2": 53.9, "mean_A": 2.88}}}, "atoms_at_the_interface": {"lower Ti": {"Ti": {"atoms": 3, "mean_hirshfeld_moment_muB": 0.03}}, "upper Cu": {"Cu": {"atoms": 4, "mean_hirshfeld_moment_muB": 0.0}}}}, "the leads' deeper relaxed planes": {"lower Ti": {"Ti": {"atoms": 6, "mean_hirshfeld_moment_muB": 0.02}}, "upper Cu": {"Cu": {"atoms": 8, "mean_hirshfeld_moment_muB": 0.0}}}}, "notes": ["In r²SCAN, PBEsol and LAK: a crystal's potential in the slab strays from its bulk's by over 0.15 eV somewhere, so the slab may be too short.", "r²SCAN found moments of up to 1.5 μB in the stack and 1.5 μB in the lower half, counting the slab's far faces.", "PBEsol found moments of up to 0.8 μB in the stack and 0.8 μB in the lower half, counting the slab's far faces.", "RPBE found moments of up to 1.2 μB in the stack and 1.2 μB in the lower half, counting the slab's far faces."], "structure": {"about": "The relaxed slab. Its first 6 atoms and its next 8 are perfect crystal, which the lower and the upper lead continue.", "cell_A": [[5.0708, 0.0, 0.0], [-2.5354, 4.3914, 0.0], [0.0, 0.0, 33.0]], "atoms_A": [["Ti", 0.0, 0.0, 8.824], ["Ti", 0.0, 2.928, 8.824], ["Ti", 2.535, 1.464, 8.824], ["Ti", -1.69, 2.928, 6.5], ["Ti", 0.845, 1.464, 6.5], ["Ti", 3.381, 0.0, 6.5], ["Cu", 2.529, 1.467, 24.264], ["Cu", -0.006, 1.467, 24.264], ["Cu", -1.274, 3.662, 24.264], ["Cu", 1.262, 3.662, 24.264], ["Cu", -1.274, 2.199, 26.324], ["Cu", 1.262, 2.199, 26.324], ["Cu", 2.529, 0.003, 26.324], ["Cu", -0.006, 0.003, 26.324], ["Ti", 3.35, 2.887, 15.788], ["Ti", 0.896, 1.464, 15.788], ["Ti", 3.356, 0.05, 15.795], ["Ti", -0.005, 0.005, 13.569], ["Ti", 0.0, 2.934, 13.576], ["Ti", 2.535, 1.465, 13.502], ["Ti", -1.678, 2.946, 11.187], ["Ti", 0.824, 1.466, 11.187], ["Ti", 0.855, 4.373, 11.187], ["Cu", 1.324, 3.571, 18.079], ["Cu", -1.211, 3.76, 18.073], ["Cu", -0.113, 1.462, 18.074], ["Cu", 2.532, 1.472, 18.0], ["Cu", 0.005, 0.006, 20.153], ["Cu", 2.56, 0.015, 20.149], ["Cu", 1.264, 2.18, 20.151], ["Cu", -1.281, 2.218, 20.149], ["Cu", 1.268, 0.733, 22.214], ["Cu", 3.805, 0.74, 22.213], ["Cu", 2.529, 2.932, 22.213], ["Cu", -0.003, 2.934, 22.207]]}, "run_times": ["r²SCAN relaxation of a bulk crystal, in our DFT code, 2 runs (1 to 2 atoms): 5 s each on 8 vCPUs (AMD EPYC).", "r²SCAN relaxation of the bulk crystals on their common plane lattice, in our DFT code (1 atoms): 16 s on 16 vCPUs (AMD EPYC).", "search for the stack's forms with the learned potentials PET-MAD-XS and PET-MAD, 2 runs (35 atoms): 163 to 233 s each on 16 vCPUs (AMD EPYC).", "r²SCAN relaxation of the stack, in our DFT code, 8 runs (34 to 35 atoms): 92 to 555 s each on 16 vCPUs (AMD EPYC).", "r²SCAN single point of a strained bulk crystal, in our DFT code (1 atoms): 21 s on 16 vCPUs (AMD EPYC).", "r²SCAN single point, in our DFT code, 5 runs (15 to 35 atoms): 181 to 1,627 s each on 16 vCPUs (AMD EPYC).", "r²SCAN single point, in our DFT code, 2 runs (35 atoms): 35 to 41 s each on one H200.", "r²SCAN relaxation of one of the parted halves, in our DFT code, 3 runs (15 to 20 atoms): 26 to 72 s each on 16 vCPUs (AMD EPYC).", "PBEsol relaxation of a bulk crystal, in our DFT code (2 atoms): 9 s on 16 vCPUs (AMD EPYC).", "PBEsol relaxation of a bulk crystal, in our DFT code (1 atoms): 5 s on 8 vCPUs (AMD EPYC).", "PBEsol single point, in our DFT code, 2 runs (15 to 20 atoms): 80 to 383 s each on 16 vCPUs (AMD EPYC, Intel Xeon).", "RPBE relaxation of a bulk crystal, in our DFT code (2 atoms): 10 s on 16 vCPUs (AMD EPYC).", "RPBE relaxation of a bulk crystal, in our DFT code (1 atoms): 5 s on 8 vCPUs (AMD EPYC).", "RPBE single point, in our DFT code, 2 runs (15 to 20 atoms): 75 to 114 s each on 16 vCPUs (AMD EPYC).", "PBEsol single point, in our DFT code (35 atoms): 17 s on one H200.", "RPBE single point, in our DFT code (35 atoms): 20 s on one H200.", "r²SCAN transmission in our DFT code, 2 runs (70 atoms): 658 to 673 s each on 16 vCPUs (AMD EPYC).", "PBEsol transmission in our DFT code, 2 runs (70 atoms): 710 to 1,329 s each on 16 vCPUs (AMD EPYC).", "LAK transmission in our DFT code (70 atoms): 837 s on 16 vCPUs (AMD EPYC)."]}